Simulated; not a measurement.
{"formula": "LaEuZr2O7", "space_group": "Imma", "property": "orbital make-up of the electronic states", "method": {"name": "r²SCAN, with Löwdin's projections of the states", "program": "our DFT code", "known_error": "In our tests on 61 crystals, our DFT code and VASP agreed within 0.05 eV on a centre and 1 point on a share nine times in ten, but another choice of orbitals often changes a share by 10 to 60% of itself, and typically moves a centre by 0.1 eV, or by 0.3 for an early metal's d and 0.7 for a metal's p."}, "notes": ["Our DFT code projects the states on free atoms' orbitals, made orthogonal by Löwdin's method, and our own script averages over energy, so counts and shares are approximate.", "A shell's centre is the mean energy of the middle 80% of its filled states, over all its element's atoms, and its marks are the means around their 10% and 90% points. Its count includes its share of the bonds, so a formally empty shell has one too.", "What a shell has below the lowest energy that is counted, as in the 2s bands of N, O and F, is left out, so its count can be short.", "Energies are from the valence-band top, and states are counted down to −12 eV. A shell may have gaps between its marks, so its centre is a mean and needn't be a level. Weight in a distant band can pull a mark far out, and the centre too.", "The shares of the highest filled and the lowest empty state are means over any states that are degenerate with them. Those within 0.3 eV can differ, since a flatter band nearby can outweigh that state.", "The rest of the states lies in shells that aren't named, such as most elements' outer s, or in no orbital, as between the atoms. Most metals' empty p shells aren't projected on, so their neighbours' counts and shares take in part of that weight.", "The d shells of La and Eu are wide enough to take in part of the neighbours' states, so their weight in the filled states can be too high.", "The f shell of La is empty in the free atom, so its count is mixed in from other states, and its weight in the filled states depends much on the projection.", "These states are calculated without spin–orbit coupling, which would split Eu 4f.", "The remaining notes are on the crystal's structure and ground state.", "r²SCAN puts Eu's filled 4f levels too high, which narrows the gap of a compound of divalent Eu or closes it, and its volume can be 5% too small. It also binds trivalent Eu too weakly, by about 0.6 eV for each Eu atom beyond its usual error, in our test against measurement.", "Beside the open 4f shell of trivalent Ce, Eu or Yb, the gap in r²SCAN usually opens at the 4f levels, and was 4 to 8 times too narrow in our tests on five oxides.", "r²SCAN can choose the wrong magnetic order, or give one to a crystal that really has none."], "caution": "The crystal's structure or ground state is in some doubt; see the notes after the results.", "structure": {"cell": {"a": 7.568, "b": 7.58, "c": 10.718}, "sites": [["La", "4a", 0, 0, 0], ["Eu", "4c", 0.25, 0.25, 0.25], ["Zr", "4b", 0, 0, 0.5], ["Zr", "4d", 0.25, 0.25, 0.75], ["O", "4e", 0, 0.25, 0.1326], ["O", "4e", 0, 0.25, 0.416], ["O", "4e", 0, 0.25, 0.8335], ["O", "16j", 0.2082, 0.0403, 0.6258]], "relaxed_in": "r²SCAN", "starting_structure": "a guess, made by putting other elements into another crystal's structure, and relaxing or resizing it with learned potentials"}, "values": {"filled_shells": {"La 5d": {"electrons_per_atom": 1.1, "centre_eV": -2.69, "lower_mark_eV": -3.7, "upper_mark_eV": -1.2}, "La 4f": {"electrons_per_atom": 0.2, "centre_eV": -1.61, "lower_mark_eV": -3.0, "upper_mark_eV": -0.7}, "Eu 5d": {"electrons_per_atom": 1.1, "centre_eV": -2.65, "lower_mark_eV": -3.7, "upper_mark_eV": -1.2}, "Eu 4f": {"electrons_per_atom": 6.2, "centre_eV": -0.93, "lower_mark_eV": -1.8, "upper_mark_eV": -0.3}, "Zr 4d": {"electrons_per_atom": 1.7, "centre_eV": -3.1, "lower_mark_eV": -3.9, "upper_mark_eV": -1.6}, "O 2p": {"electrons_per_atom": 4.9, "centre_eV": -2.06, "lower_mark_eV": -3.6, "upper_mark_eV": -0.7}}, "shares_within_0.3_eV_of_the_valence_band_top_percent": {"Eu 4f": 58, "O 2p": 38, "La 5d": 1, "Eu 5d": 1, "the rest": 2}, "shares_within_0.3_eV_of_the_conduction_band_bottom_percent": {"Eu 4f": 79, "O 2p": 18, "the rest": 2}, "shares_of_the_highest_filled_state_percent": {"O 2p": 51, "Eu 4f": 45, "La 5d": 3, "the rest": 2}, "shares_of_the_lowest_empty_state_percent": {"Eu 4f": 84, "O 2p": 12, "the rest": 2}, "other_spins_edge_below_the_valence_band_top_eV": 0.37, "other_spins_edge_above_the_conduction_band_bottom_eV": 3.32, "top_and_bottom_have_opposite_spins": false}, "ground_state": {"method": "r²SCAN", "program": "our DFT code", "energy_above_hull_meV_per_atom": 2, "magnetic_order": "ferromagnetic", "kind_of_order_is_decided_in_this_method": false}, "notes_on_the_results": {"notes": ["The remaining notes are on the crystal's structure and ground state.", "Its Eu has a moment of about 6 μB, which marks it as trivalent, or nearly so. The real trivalent ion has no moment in its ground state, since its orbital moment, which is left out here, cancels its spin. r²SCAN also puts its one empty majority-spin 4f level at or just above the Fermi level, which closes any real gap or makes it far too narrow.", "The magnetic order is undecided, since the lowest states are too close to rank with confidence.", "The gap depends on the order: in r²SCAN and on the same k-points, another state, with opposed spins and no net moment, has a gap that is 0.06 eV wider."]}, "run_times": {"this_property": ["Our DFT code, r²SCAN single point with density of states (22 atoms, 6×6×6 k-mesh, 11×11×11 k-mesh for the density of states, spin-polarised): 81 s on 16 vCPUs (AMD EPYC)."]}}